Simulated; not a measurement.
{"formula": "Sr4Cr3O9", "space_group": "P1", "property": "magnetic ground state among collinear orders", "method": {"name": "r²SCAN+U (U = 1 eV on Cr)", "program": "dft", "known_error": "On oxides and halides with a U in our tests, it told rightly whether a magnet has a net moment or is an antiferromagnet in 158 of 184, missed measured ordered moments by 0.3 μB on average, and gave an order to 10 of 11 that really have none. Its competing phases and elements may have used one too. Put on one zero, their energies agreed within 0.13 meV per atom in nine of ten, but about one magnetic run in fifty ended in another state."}, "notes": ["The moments are spins alone, and a site's is that within a sphere whose radius is about 0.4 of its atom's shortest bond.", "A label such as Cr5 counts that element's sites, in the structure's order.", "In our tests on oxides, the gap in r²SCAN with a U missed measured ones by 0.5 eV on average, and was about as often too wide as too narrow.", "With a U, an order of the d orbitals can distort a crystal far more than it really does."], "caution": "Some of these results are doubtful; see the notes after them.", "structure": {"cell": {"a": 7.762, "b": 9.66, "c": 9.662, "alpha": 60.03, "beta": 89.86, "gamma": 89.9}, "sites": [["Sr", "1a", 0, 0, 0], ["Sr", "1a", 0.0001, 0.2684, 0.3628], ["Sr", "1a", 0.2414, 0.9414, 0.3888], ["Sr", "1a", 0.2444, 0.3038, 0.6676], ["Sr", "1a", 0.2438, 0.6618, 0.0311], ["Sr", "1a", 0.4989, 0.3181, 0.3636], ["Sr", "1a", 0.4989, 0.9528, 0.0456], ["Sr", "1a", 0.5039, 0.6409, 0.6791], ["Sr", "1a", 0.7547, 0.3325, 0.6963], ["Sr", "1a", 0.7555, 0.608, 0.0587], ["Sr", "1a", 0.7572, 0.9673, 0.3374], ["Sr", "1a", 0.9982, 0.637, 0.7289], ["Cr", "1a", 0.1096, 0.9677, 0.6993], ["Cr", "1a", 0.2261, 0.3035, 0.0241], ["Cr", "1a", 0.3363, 0.6376, 0.3621], ["Cr", "1a", 0.4361, 0.9698, 0.6945], ["Cr", "1a", 0.5591, 0.3051, 0.0301], ["Cr", "1a", 0.6616, 0.6368, 0.3637], ["Cr", "1a", 0.7697, 0.9735, 0.6987], ["Cr", "1a", 0.8865, 0.2998, 0.0314], ["Cr", "1a", 0.999, 0.6307, 0.3642], ["O", "1a", 0.0466, 0.1383, 0.1825], ["O", "1a", 0.0519, 0.3114, 0.8694], ["O", "1a", 0.0569, 0.4458, 0.0431], ["O", "1a", 0.1651, 0.6321, 0.5154], ["O", "1a", 0.1695, 0.4865, 0.3555], ["O", "1a", 0.1696, 0.7917, 0.2146], ["O", "1a", 0.269, 0.1192, 0.5244], ["O", "1a", 0.2709, 0.797, 0.7182], ["O", "1a", 0.2721, 0.9921, 0.8471], ["O", "1a", 0.3849, 0.1383, 0.1479], ["O", "1a", 0.3882, 0.3571, 0.859], ["O", "1a", 0.3919, 0.4227, 0.0801], ["O", "1a", 0.4984, 0.4785, 0.5221], ["O", "1a", 0.4985, 0.797, 0.3615], ["O", "1a", 0.5004, 0.6379, 0.2032], ["O", "1a", 0.6053, 0.1377, 0.6532], ["O", "1a", 0.6046, 0.9295, 0.5705], ["O", "1a", 0.6084, 0.8436, 0.8598], ["O", "1a", 0.7238, 0.1527, 0.0066], ["O", "1a", 0.7258, 0.28, 0.2023], ["O", "1a", 0.7277, 0.4755, 0.8809], ["O", "1a", 0.827, 0.6445, 0.5125], ["O", "1a", 0.8293, 0.4787, 0.3714], ["O", "1a", 0.8317, 0.7835, 0.2106], ["O", "1a", 0.9404, 0.9554, 0.5541], ["O", "1a", 0.9436, 0.1294, 0.6867], ["O", "1a", 0.9485, 0.817, 0.8612]], "relaxed_in": "r²SCAN+U (U = 1 eV on Cr)", "starting_structure": "a calculated one from the Materials Project"}, "values": {"magnetic_order": "antiferromagnetic", "kind_of_order_is_decided_in_this_method": true, "net_moment_μB_per_formula_unit": 0.0, "site_moments_μB": {"Cr5": [2.32, -2.32], "Cr8": [2.32, -2.32], "Cr2": [1.64, -1.64], "Cr6": [2.31, -2.31], "Cr9": [1.68, -1.68], "Cr3": [2.3, -2.3], "Cr7": [1.65, -1.65], "Cr1": [2.32, -2.32], "Cr4": [2.31, -2.31]}, "list_of_orders": [{"order": "the ground state's order (spins opposed in all of the Cr3–Cr6 pairs at 2.53 Å, all of the Cr2–Cr5 pairs at 2.59 Å, all of the Cr3–Cr9 pairs at 2.62 Å, none of the Cr7–Cr8 pairs at 5.59 Å, all of the Cr2–Cr3 pairs at 5.60 Å and none at 5.64 Å)", "energy_meV_per_magnetic_atom": -100}, {"order": "spins opposed in all of the Cr3–Cr6 pairs at 2.53 Å, all of the Cr2–Cr5 pairs at 2.59 Å, all of the Cr3–Cr9 pairs at 2.62 Å, all of the Cr7–Cr8 pairs at 5.59 Å, all of the Cr2–Cr3 pairs at 5.60 Å and all at 5.64 Å", "energy_meV_per_magnetic_atom": -100}, {"order": "spins opposed in all of the Cr3–Cr6 pairs at 2.53 Å, all of the Cr2–Cr5 pairs at 2.59 Å, all of the Cr3–Cr9 pairs at 2.62 Å, all of the Cr7–Cr8 pairs at 5.59 Å, none of the Cr2–Cr3 pairs at 5.60 Å and none at 5.64 Å", "energy_meV_per_magnetic_atom": -100}, {"order": "parallel spins", "energy_meV_per_magnetic_atom": 0}]}, "ground_state": {"method": "r²SCAN+U", "program": "dft", "energy_above_hull_meV_per_atom": 10}, "notes_on_the_results": {"notes": ["By their coarse meshes of k-points, the list's energies can be several meV off.", "The crystal's structure is within 0.1 Å of space group C2.", "The crystal's relaxation began in space group P3 with 48 atoms in the primitive cell, and didn't keep that symmetry.", "Spins are opposed in all of the Cr3–Cr6 pairs at 2.53 Å and in all of the Cr1–Cr4 pairs at 2.53 Å.", "This is the lowest state found from 73 collinear starts. The list's distances and energies, per Cr, are from rougher runs with fewer k-points, on one structure close to the final one. With the two compared states relaxed and with the full k-points, this state lies 84 meV per Cr below parallel spins. The list leaves out further states, from −84 up.", "The electrons with a U may settle in several states, and this is the lowest that a search found in this cell. The orbitals with a U have less symmetry than the starting structure, and the atoms were free to follow. A run that starts from free atoms' orbitals, with high parallel spins, ends instead in a metal. Before DFT's relaxation, which may have begun from a structure that a learned potential had relaxed, that lies 4 meV per atom above the lowest state that a search of the orbitals finds."]}}